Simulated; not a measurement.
{"step": "a step that breaks Ga144–F267, Si178–Si181 and O261–H268 and forms Ga144–H268, Si178–F267 and Si181–F267, which the search gave in place of Si–Si + HF → Si–F + H–Si", "site": "a vacancy of O", "place": "3.0 Å into the amorphous SiO₂ from interface 1, the Ga face, (0001), of GaN under SiO₂", "stack": "SiO₂ on the polar faces of GaN", "model": "The clean cell has 266 atoms and is 11.5 × 11.5 Å in the plane. It repeats 12 Å of GaN and 13 Å of amorphous SiO₂, with no vacuum. In the plane the GaN has r²SCAN's lattice constant (a = 3.184 Å). The film is one small, fully bonded network of about 2.3 g/cm³, which stands in for the glass. Interface 1 has 12 Ga–O bonds to the film. Interface 2 has seven N–Si and four N–Ga bonds to the film, with four Ga atoms in the film beside it. Both faces' bonding was chosen by counting electrons, to fill every bond and to offset the crystal's polarisation. The cell has one threefold Ga atom and three threefold O atoms. The cell is one of 48 networks that were annealed by switching bonds under a model of springs, with six H atoms on chosen sorts of site. The learned potential PET-MAD relaxed the lowest, and r²SCAN chose among eight for a low energy, a clean gap, a small field in the channel and a usual density. The cell was aged until 47 anneals and pushes with PET-MAD proposed nothing that r²SCAN put 0.01 eV lower. r²SCAN then relaxed its atoms and its period. A real interface has many local structures, and this is only one.", "method": "Plane-wave PAW DFT in our DFT code, with waves that fade out about a cutoff of 510 eV and end at 561, the one k-point (¼, ¼, ¼) and 0.01 eV of Gaussian smearing. A model of springs sketched routes for this step, with its possible partners and the sides from which they meet. PET-MAD and another learned potential followed those, and proposed 5 routes. The meta-GGA r²SCAN took a single point at each one's top, and relaxed the ends of each, with all atoms free in a fixed lattice. It ran a climbing-image nudged elastic band of five inner images on 3 of them, and the one with about the lowest top is given, with a preference for the named bonds and for low ends. The screened hybrid HSE06 then relaxed that route's ends and band again. The values in the double range-separated hybrid HISS are single points on HSE06's structures. The values in r²SCAN+rVV10 and the GGA RPBE are single points on r²SCAN's structures. The periodic images of each stage's fitted dipole are removed by this study's own model of layered dielectrics. Every functional's start, top and end were solved with a search for lower electronic states. This is one step at one site of one model, and another mechanism can be lower. The energies have no vibrations, tunnelling or temperature.", "known_errors": "Against 10 measured activation energies of H₂'s reaction with dangling bonds and of the H's loss, with zero-point terms, HSE06 was 0.35 eV off on average (16% of their size). That missed our marks, but beat predicting no change between like cases. The others' mean misses were: HISS 0.36 eV (17%), r²SCAN 0.39 eV (18%). At the Si and Ge of a channel, its barriers counted from H₂ in the gas were on average 0.33 eV too low (21%), and its energies to free an H atom 0.48 eV too high (18%). Some of the measured barriers count from H₂ dissolved in the oxide, which could move that first error by 0.1 eV (6%) either way. Those are all in Si, SiGe, SiC or SiO₂, and no other material's, passivant's or step's energy was checked. In 162 cases drawn at random, a wider search from another seed found a top over 0.1 eV lower in r²SCAN for 11, by up to 1.05 eV (65% of its barrier). In 124 cases, VASP's r²SCAN barrier on the same structures differed by 0.01 eV on average (0.9%). A site alone was relaxed once from the clean stack's structure, with no search for lower forms. ", "notes": ["The path was begun for the named step, so a more direct one between these ends can be much lower.", "In HSE06 and r²SCAN the step between the relaxed ends differs from its name, as O261–H268 also breaks, F267–H268 is parted at both ends, Si178–F267 also forms and Si178–H268 is parted at both ends.", "In HSE06 the path passes a well of at least 1.14 eV, so it is more than one step, and only one of its tops was climbed.", "In r²SCAN the path passes a well of at least 0.91 eV, so it is more than one step, and only one of its tops was climbed."], "conventions": "The reaction energy is the end's less the start's. Each is this route's own local minimum, with the reactants or the products side by side, and their lowest form can lie well under it. Atoms keep their numbers in the clean stack, but for added ones and the site's own H, which follow those, and z runs across the layers. Each near atom is given in one periodic image, so a bond may cross the cell's edge. An IAO charge is an atom's charge in our DFT code's intrinsic atomic orbitals.", "bonds_in_HSE06": {"broken": ["Ga144–F267", "Si178–Si181", "O261–H268"], "formed": ["Ga144–H268", "Si178–F267", "Si181–F267"]}, "barrier_eV": {"HSE06": 1.4, "HISS": 1.55, "r²SCAN": 1.32, "r²SCAN+rVV10": 1.32, "RPBE": 1.21}, "reverse_barrier_eV": {"HSE06": 2.48, "HISS": 2.79, "r²SCAN": 2.52, "r²SCAN+rVV10": 2.5, "RPBE": 2.17}, "reaction_energy_eV": {"HSE06": -1.08, "HISS": -1.25, "r²SCAN": -1.2, "r²SCAN+rVV10": -1.18, "RPBE": -0.96}, "eV over the neutral site alone and HF in the gas": {"start": {"HSE06": -0.97, "HISS": -1.2, "r²SCAN": -1.2, "r²SCAN+rVV10": -1.37, "RPBE": -0.22}, "top": {"HSE06": 0.43, "HISS": 0.35, "r²SCAN": 0.12, "r²SCAN+rVV10": -0.05, "RPBE": 0.99}, "end": {"HSE06": -2.05, "HISS": -2.45, "r²SCAN": -2.4, "r²SCAN+rVV10": -2.55, "RPBE": -1.18}}, "agreement_of_the_functionals": {"spread_of_the_barrier": "0.34 eV, or 24% of HSE06's barrier", "all_give_the_reaction_energy_one_sign": true}, "paths": {"HSE06": {"distance_along_it_angstrom": [0.0, 1.88, 3.96, 6.32, 8.96, 11.64, 14.15], "uncorrected_energy_eV": [0.0, 1.4, -0.16, -0.14, -0.29, 0.85, -1.06], "lengths_angstrom": {"Ga144–F267": [1.81, 1.92, 1.83, 2.92, 4.05, 4.28, 3.69], "Ga144–H268": [2.67, 2.8, 3.87, 3.97, 3.83, 2.75, 1.53], "Si178–Si181": [2.39, 2.65, 3.19, 3.85, 3.94, 3.23, 3.32], "Si178–F267": [2.53, 2.65, 2.17, 1.65, 1.6, 1.63, 1.78], "Si178–H268": [3.47, 1.91, 1.73, 2.47, 2.86, 2.67, 2.59], "Si181–F267": [2.87, 2.93, 3.12, 3.24, 2.9, 2.11, 1.72], "O261–H268": [0.98, 2.74, 3.37, 3.05, 2.81, 2.53, 2.82], "F267–H268": [1.58, 1.09, 2.12, 1.98, 2.2, 2.15, 2.36]}}, "r²SCAN": {"distance_along_it_angstrom": [0.0, 1.84, 4.22, 6.49, 8.8, 11.43, 14.04], "uncorrected_energy_eV": [0.0, 1.32, -0.26, -0.22, -0.34, 0.57, -1.18], "lengths_angstrom": {"Ga144–F267": [1.81, 1.93, 1.88, 2.97, 3.82, 4.4, 3.67], "Ga144–H268": [2.7, 2.75, 3.91, 3.93, 3.8, 2.92, 1.53], "Si178–Si181": [2.39, 2.61, 3.24, 3.85, 3.95, 3.26, 3.31], "Si178–F267": [2.54, 2.67, 2.0, 1.66, 1.61, 1.62, 1.78], "Si178–H268": [3.45, 1.95, 1.82, 2.49, 2.83, 2.63, 2.6], "Si181–F267": [2.89, 2.97, 3.13, 3.27, 2.98, 2.21, 1.72], "O261–H268": [0.99, 2.68, 3.31, 3.01, 2.82, 2.54, 2.81], "F267–H268": [1.62, 1.06, 2.1, 2.0, 2.18, 2.16, 2.36]}}}, "hydrogen's_vibrations_in_r²SCAN": {"moving_atoms_with_all_others_held": ["H268"], "harmonic_modes_per_cm": {"start": [629, 1297, 3256], "top": [804, 1102, 1565], "end": [645, 687, 2123]}, "note": "The top's unstable mode needs atoms that are held here, so it isn't among these, and the top's zero-point term keeps a mode too many.", "zero_point_energy_to_add_eV": {"barrier": {"H": -0.106, "D": -0.075}, "reverse_barrier": {"H": 0.001, "D": 0.001}, "reaction_energy": {"H": -0.107, "D": -0.076}}}, "rates": {"about": "Estimates as (kT/h) exp(−barrier/kT), with any zero-point term above, and with no entropy or tunnelling. They are for atoms that already lie as at that end, so the supply of a reactant isn't in them. A barrier under 0.15 eV has none, nor has a path with no top between its ends, or an end that is held or that lies over a dip. The isotope ratio is from the harmonic partition functions of the modes above. An error of 0.1 eV is a factor of 18 at 125 °C, and of 6 at 400 °C.", "forward at 125 °C": {"log10_per_second": {"HSE06": -3.5, "HISS": -5.4, "r²SCAN": -2.4, "r²SCAN+rVV10": -2.4, "RPBE": -1.1}, "spread_in_decades": 4.3, "rate_over_that_with_D_for_every_moving_H": 2.5}, "forward at 400 °C": {"log10_per_second": {"HSE06": 3.5, "HISS": 2.3, "r²SCAN": 4.1, "r²SCAN+rVV10": 4.1, "RPBE": 4.9}, "spread_in_decades": 2.6, "rate_over_that_with_D_for_every_moving_H": 1.6}, "reverse at 125 °C": {"log10_per_second": {"HSE06": -18.5, "HISS": -22.4, "r²SCAN": -19.0, "r²SCAN+rVV10": -18.7, "RPBE": -14.6}, "spread_in_decades": 7.8, "rate_over_that_with_D_for_every_moving_H": 1.1}, "reverse at 400 °C": {"log10_per_second": {"HSE06": -5.4, "HISS": -7.7, "r²SCAN": -5.7, "r²SCAN+rVV10": -5.6, "RPBE": -3.1}, "spread_in_decades": 4.6, "rate_over_that_with_D_for_every_moving_H": 1.1}}, "electrons_in_HSE06": {"gap of GaN, eV": 3.21, "start": {"iao_charges": {"F267": -0.52, "H268": 0.4, "Si181": 1.36, "Si178": 1.42}, "localised orbitals over the valence edge of GaN": [{"eV": 0.22, "spin": "both", "filling": 1.0, "largest_shares": {"Si181": 0.24, "Si178": 0.2, "O219": 0.1, "O154": 0.07}}]}, "top": {"iao_charges": {"F267": -0.4, "H268": 0.29, "Si181": 1.44, "Si178": 1.49}, "localised orbitals over the valence edge of GaN": [{"eV": -0.28, "spin": "both", "filling": 1.0, "largest_shares": {"H268": 0.1, "Si181": 0.09, "Si178": 0.08, "O265": 0.07}}]}, "end": {"iao_charges": {"F267": -0.46, "H268": -0.15, "Si181": 1.89, "Si178": 1.87}}}, "ends_in_HSE06": {"start": [{"atom": "F267", "bonds_angstrom": {"Ga144": 1.811}}, {"atom": "H268", "bonds_angstrom": {"O261": 0.985}}, {"atom": "Si181", "bonds_angstrom": {"O264": 1.614, "O245": 1.647, "O265": 1.657, "Si178": 2.39}, "bond_angles_degrees": [103.9, 103.9, 108.0, 108.9, 112.4, 119.4]}, {"atom": "Si178", "bonds_angstrom": {"O154": 1.628, "O223": 1.629, "O219": 1.632, "Si181": 2.39}, "bond_angles_degrees": [103.1, 103.6, 104.5, 106.8, 115.8, 121.3]}], "end": [{"atom": "F267", "bonds_angstrom": {"Si181": 1.719, "Si178": 1.78}, "bond_angles_degrees": [143.3]}, {"atom": "H268", "bonds_angstrom": {"Ga144": 1.533}}, {"atom": "Si181", "bonds_angstrom": {"O265": 1.582, "O264": 1.584, "O245": 1.586, "F267": 1.719}, "bond_angles_degrees": [100.0, 100.9, 105.9, 114.3, 115.3, 117.2]}, {"atom": "Si178", "bonds_angstrom": {"O154": 1.562, "O219": 1.579, "O223": 1.581, "F267": 1.78}, "bond_angles_degrees": [97.1, 101.4, 101.4, 110.0, 115.2, 125.6]}]}, "near_atoms_in_HSE06_angstrom": {"start": {"H268": [1.14, 1.02, -0.86], "F267": [0.25, -0.28, -0.94], "Si178": [-1.61, -0.33, 0.78], "Si181": [0.24, 0.88, 1.68], "O265": [1.7, 0.17, 1.34], "O219": [-1.07, -1.88, 0.78], "O154": [-2.35, 0.15, -0.59], "O261": [2.04, 1.41, -0.86], "Ga144": [0.04, -0.55, -2.71], "O245": [0.45, 2.46, 1.26], "Si204": [2.85, 0.37, 0.23], "O264": [0.01, 0.8, 3.28], "O223": [-2.72, -0.28, 1.96], "Si197": [-0.25, -3.26, 0.85], "O241": [3.28, -0.91, -0.63], "N132": [0.48, 1.27, -3.25], "O229": [0.6, -3.5, -0.51], "O151": [0.28, 3.56, -1.15], "Ga137": [-0.76, 2.63, -2.63], "Ga142": [-2.95, 0.16, -2.32], "N126": [-1.71, -1.06, -3.22], "Ga139": [2.29, 1.74, -2.71], "N131": [1.41, -1.85, -3.12], "H155": [-2.45, -2.86, -1.02], "Si191": [0.25, 3.85, 0.48], "Si190": [0.24, 1.34, 4.78], "Si203": [-3.72, -0.33, 3.2], "O231": [1.78, 1.81, 4.89]}, "top, those over 0.1 Å from the start": {"H268": [0.0, 0.0, 0.0], "F267": [0.38, -0.55, -0.86], "Si178": [-1.7, -0.39, 0.77], "Si181": [0.41, 0.95, 1.66], "O265": [1.83, 0.23, 1.35], "O219": [-1.15, -1.9, 0.87], "O261": [2.13, 1.51, -0.84], "Si204": [2.89, 0.48, 0.12], "O223": [-2.66, -0.13, 2.02], "Ga139": [2.27, 1.74, -2.6]}, "end, those over 0.1 Å from the start": {"H268": [0.08, -0.53, -0.96], "F267": [-0.72, 0.71, 0.88], "Si178": [-1.93, -0.58, 0.67], "Si181": [0.65, 1.18, 1.8], "O265": [1.83, 0.22, 1.34], "O154": [-2.65, -0.11, -0.63], "Ga144": [0.04, -0.56, -2.49], "O245": [0.77, 2.71, 1.41], "Si204": [2.89, 0.46, 0.09], "O264": [0.12, 0.89, 3.26], "Ga142": [-2.99, 0.12, -2.44], "Ga139": [2.24, 1.71, -2.62], "Si191": [0.37, 3.99, 0.48]}}, "other_routes_in_r²SCAN": ["Its top lies 0.07 eV over the given one's, and in it O154–H268 also breaks, F267–H268 doesn't change as named, Si178–H268 also forms and Si178–F267 doesn't change as named.", "Its top lies 0.07 eV over the given one's, and in it O154–H268 also breaks and F267–H268 doesn't change as named.", "Its start relaxed to quite another structure."], "run_times": ["r²SCAN relaxation in our DFT code (266 atoms): 59 s on 16 vCPUs (AMD EPYC).", "r²SCAN single point with a search for lower states in our DFT code, 5 runs (265 to 267 atoms): 203 to 399 s each on 16 vCPUs (AMD EPYC, Intel Xeon).", "sketches of the reaction's routes from a model of springs: 6 s on 2 vCPUs (AMD EPYC).", "searches for saddles and their ends with a learned potential, and not DFT (267 atoms): 97 s on one shared H100.", "r²SCAN single point in our DFT code, 5 runs (267 atoms): 53 to 85 s each on 16 vCPUs (AMD EPYC).", "r²SCAN relaxation of a reaction's end in our DFT code, 11 runs (265 to 267 atoms): 101 to 429 s each on 16 vCPUs (AMD EPYC, AMD EPYC 9755, Intel Xeon).", "search of the reaction's routes with the learned potential PET-MAD (267 atoms): 1,139 s on 16 vCPUs (AMD EPYC).", "r²SCAN elastic band in our DFT code, 3 runs (267 atoms): 1,600 to 5,405 s each on 16 vCPUs (Intel Xeon).", "HSE06 relaxation in our DFT code (266 atoms): 371 s on 16 vCPUs (AMD EPYC).", "HSE06 single point with a search for lower states in our DFT code (266 atoms): 41 s on one H200.", "HSE06 relaxation of a reaction's end in our DFT code, 2 runs (267 atoms): 335 to 1,019 s each on 16 vCPUs (AMD EPYC, Intel Xeon).", "HSE06 elastic band in our DFT code (267 atoms): 4,386 s on 32 vCPUs (AMD EPYC).", "HSE06 single point with a search for lower states in our DFT code, 4 runs (265 to 267 atoms): 40 to 41 s each on one H100.", "HSE06 relaxation of a reaction's end in our DFT code (265 atoms): 17 s on one H100.", "HISS single point with a search for lower states in our DFT code, 4 runs (265 to 267 atoms): 54 to 56 s each on one H100.", "HISS single point with a search for lower states in our DFT code (266 atoms): 93 s on one H200.", "RPBE single point with a search for lower states in our DFT code, 5 runs (265 to 267 atoms): 96 to 366 s each on 16 vCPUs (AMD EPYC, Intel Xeon).", "r²SCAN+rVV10 single point with a search for lower states in our DFT code, 5 runs (265 to 267 atoms): 136 to 303 s each on 16 vCPUs (AMD EPYC, Intel Xeon).", "r²SCAN displacements of hydrogen in our DFT code, 3 runs (267 atoms): 230 to 447 s each on 16 vCPUs (AMD EPYC, Intel Xeon)."]}